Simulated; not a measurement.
{"formula": "PtOF2", "space_group": "Pca2_1", "property": "point defect", "of": {"defect": "O on F's site", "site": ["F", "4a", 0.1644, 0.7339, 0.1675]}, "method": {"name": "r²SCAN+rVV10 supercell at one k-point, searched from several starting structures in PBEsol, relaxed in VASP, given its energies by single points in our DFT code, corrected for its size, and set against HSE06's band edges", "program": "VASP 6.6.1 for the supercells' structures, with our DFT code for their energies, our DFT code for the band edges and the permittivity, and pydefect 0.10.1 for the correction", "known_error": "This sort of defect wasn't checked systematically, but donors' levels deeper than 0.1 eV were 0.4 eV from measured ones on average, and anion vacancies' 0.6 eV; formation energies were 0.5 eV off for Schottky and Frenkel pairs, nearly all in halides, and a like calculation of neutral oxygen vacancies was 0.8 eV off. All those tests but the oxygen vacancies' had VASP's energies for the supercells, and not our DFT code's. The cells weren't relaxed again in our DFT code, which would usually change the energies only slightly. A capture's relaxation and emission peak are more sensitive to that."}, "notes": ["Only the nearest neighbours are listed, so longer bonds may be left out. In such a compound of Pt, HSE06's gap may be too wide as well as too narrow, and the levels' depths err with it. The edges' error also passes into the formation energies of charged states, and of those with a shallow or localised carrier.", "The remaining notes are on the crystal's structure and ground state.", "With spin–orbit coupling a gap in r²SCAN+rVV10 is usually too narrow, so it needn't be nearer the real one than the gap without."], "caution": "Some of these results are doubtful; see the notes after them.", "values": {"host_band_gap_eV": 2.42, "stable_charges": [0, -1], "further_charges_may_be_stable": true, "transition_levels": [{"charges": "0/-1", "above_valence_band_eV": 1.97, "below_conduction_band_eV": 0.45}], "formation_energy_with_fermi_level_at_valence_band_top_eV": {"0": 0.78, "-1": 2.75}, "formation_energy_with_fermi_level_in_mid_gap_eV": null, "growth_for_these_energies": {"chemical_potentials_from_elements_at_0_K_eV": {"O": -0.94, "F": -1.79}, "in_equilibrium_with": ["the phases into which the crystal would decompose, in its place", "solid PtF₄ from the Materials Project", "solid PtO₂ from the Materials Project", "solid Pt₃O₄ from the Materials Project"]}, "unpaired_electrons": {"0": 1, "-1": 0}, "capture_of_a_carrier": {"charge_before": -1, "captures": "hole", "zero_phonon_line_eV": 1.97, "relaxation_energy_eV": 0.17, "mean_phonon_energy_meV": 48, "huang_rhys_factor": null, "classical_barrier_to_nonradiative_capture_eV": null, "emission_peak_if_radiative_eV": 1.79, "emission_width_at_300_K_eV": 0.25}}, "structure": {"cell": {"a": 4.895, "b": 7.478, "c": 4.938}, "sites": [["Pt", "4a", 0.007, 0.1625, 0], ["O", "4a", 0.1461, 0.0721, 0.3508], ["F", "4a", 0.1541, 0.3816, 0.1218], ["F", "4a", 0.1644, 0.7339, 0.1675]], "relaxed_in": "r²SCAN+rVV10", "starting_structure": "a calculated one from the Open Quantum Materials Database"}, "ground_state": {"method": "r²SCAN+rVV10", "program": "our DFT code", "energy_above_hull_meV_per_atom": 40, "magnetic_order": "none"}, "notes_on_the_results": {"notes": ["Charges from +1 to −1 were calculated, in a supercell of 64 atoms whose images lie 9.8 Å apart. There, at one mean-value k-point, away from Γ, VASP relaxed ten defect structures with PBEsol, and then, with r²SCAN+rVV10, the best at each charge that the defect held. A relaxation stops, often at its first step in the second functional, once it is predicted to gain under 4 meV more in the first or 8 meV in the second, and that gain is counted. One that runs out of steps may have up to 50 meV left. The size correction (after Kumagai and Oba) uses a static permittivity of 4.4 to 8.6 by axis. Of two sites it is on the one that is lowest at a charge of −1, by 1.72 eV in PBEsol. Its other charges were started only there, and on another site its levels may differ.", "Aligned by the mean electrostatic potential, HSE06's valence-band top lies 1.04 eV below r²SCAN+rVV10's, and its conduction-band bottom 0.42 eV above r²SCAN+rVV10's, whose gap is 0.95 eV with the supercell's settings. These values leave out spin–orbit coupling, which narrows the ground state's gap by 0.18 eV. Unless it is said below, a deep level stays put while those edges move, so its depth changes by that edge's shift.", "The formation energies and levels are from single points in our DFT code with r²SCAN+rVV10, at the same k-point, on the structures that VASP relaxed: the perfect cell's and the defect's at charges of +1, 0 and −1. The elements' energies are our DFT code's too, as the chemical potentials are. The structures, the spins, the orbitals that decide which states count and the relaxation that follows a capture are VASP's. So are r²SCAN's own gap and band edges above.", "It isn't clear whether one of its orbitals shifts with a band edge from r²SCAN to HSE06, which leaves its donor level (between 1.63 and 2.42 eV below the conduction-band bottom) unsettled.", "At a charge of −1, it has 2 Pt at 1.94 Å, where F had 2 Pt at 2.01 Å. At a charge of 0, with one unpaired electron and 47% of the atoms' spin on one O, it has 2 Pt at 1.93 Å, where F had 2 Pt at 2.01 Å. At a charge of +1, it has 2 Pt at 1.91 Å, where F had 2 Pt at 2.01 Å.", "By these energies the crystal can't form from F₂ and O₂ at 1000 K and 1 bar (−1.09 eV for F and −1.10 eV for O), so, of the growths that its competing phases allow, the one that needs the least of those gases is taken, whether or not it is the best. These energies put the crystal 40 meV per atom above its competing phases of other formulas, so it is taken as level with them, which narrows the chemical potentials' range or fixes them.", "At a charge of −1 the defect can capture a hole from the valence-band top, which frees 1.97 eV. The atoms then move, by 1.2 amu^½ Å in mass-weighted distance, and give 0.17 eV to phonons, so the emission peaks at 1.79 eV. Of that relaxation, 0.05 eV is the correction for the cell's size, mostly for the ions' polarisation beyond it. The motion and its forces are only those within the cell. By the forces that set off that motion, the phonons' mean energy is 48 meV. That makes the band 0.21 eV wide at half its height in the cold, and 0.25 eV at 300 K. The classical barrier to capture and the Huang–Rhys factor are too sensitive to the small forces that were left on the initial structure to be given. Any error in HSE06's gap passes into these energies. Stiff modes rule the phonons' mean energy, so a Huang–Rhys factor made from it would be a lower bound. In our tests in GaN, this method's emission peaks were 0.15 to 0.9 eV too low.", "This method has missed carriers that trap themselves on low-spin Co in its oxides, so it may miss one on Pt here, and a level near a band edge may in truth be deeper. Not every starting structure settled in the search for a distortion that traps a hole at a charge of −1, so a lower state at a charge of 0 may have been missed.", "These further numbers aren't settled. At a charge of 0 the search for a trapped hole found one that is bound by 1.29 eV, but its level reached the gap's other edge, where this method can't follow it. The distortion that traps the hole costs 0.14 eV, so that its light would peak at 0.99 eV.", "The energy at a charge of +1 turns on whether one of its orbitals shifts with a band edge from r²SCAN to HSE06, so neither that nor its levels are settled. Whether a charge more positive than 0 is stable isn't known, since that turns on an energy that this method can't give.", "These numbers aren't settled, and are only for information. With the Fermi level at the valence-band top, the formation energy came out at −0.01 eV at a charge of +1. Counted from the valence-band top, the runs put the level (+1/0) at 0.79 eV.", "With two or more holes, this defect may have a lower structure than the search found, since the atoms around it can then bond or move in more ways than were tried. So the values that this is likeliest to change aren't given, and the others are for the structures that were found.", "The remaining notes are on the crystal's structure and ground state.", "In our tests on compounds of Rh, Ir, Pd, Pt or Au with oxygen or a halogen, so narrow a gap in r²SCAN+rVV10 was typically 45 to 65% narrower than HSE06's, which may itself be too wide."]}, "run_times": {"this_property": ["Our DFT code, r²SCAN single point, 2 runs (16 atoms): 10 s (75 k-points) and 19 s (216 k-points) on 4 vCPUs (AMD EPYC).", "Our DFT code, r²SCAN single point with band energies (16 atoms, 75 k-points, bands at 95 k-points): 14 s on 16 vCPUs (AMD EPYC).", "Our DFT code, r²SCAN single point with band energies (16 atoms, 75 k-points, bands at 28 k-points): 15 s on 4 vCPUs (AMD EPYC).", "Our DFT code, HSE06 single point with band energies (16 atoms, 96 k-points, bands at 1 k-point): 93 s on 16 vCPUs (AMD EPYC).", "Our DFT code, r²SCAN single point with band energies (16 atoms, 96 k-points, bands at 4 k-points): 16 s on 4 vCPUs (AMD EPYC).", "Our DFT code, r²SCAN DFPT Γ-point phonons, permittivity and Born charges with their ground state (16 atoms, 150 k-points, further k-points of its own for the field's response): 90 s on 16 vCPUs (AMD EPYC).", "pydefect, finite-size charge corrections, 17 runs: 2 to 3 s each on 4 vCPUs, summing to 39 s.", "Our DFT code, r²SCAN+rVV10 single point, 4 runs (64 atoms, 1 k-point): from 13 s (charged cell) to 35 s on 4 vCPUs (Intel Xeon), summing to 85 s.", "Our DFT code, r²SCAN+rVV10 single point with band energies (16 atoms, 96 k-points, bands at 4 k-points): 34 s on 4 vCPUs (Intel Xeon).", "Its runs, timed or not, include those on the perfect crystal, and any on an element, but not those behind its hull of competing phases."]}}